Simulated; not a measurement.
{"formula": "Zr2TiNi3PdAs4", "space_group": "Pm", "property": "band gap", "method": {"name": "HSE06, without phonons or spin–orbit coupling", "program": "dft", "known_error": "In our tests HSE06 closed several narrow gaps, of up to 0.3 eV, and an optical one of 0.75 eV. A zero can also be false where the real crystal has a lower symmetry."}, "values": {"band_gap_eV": 0.0}, "structure": {"cell": {"a": 6.541, "b": 3.774, "c": 7.249, "beta": 90.39}, "sites": [["Zr", "1a", 0, 0, 0], ["Zr", "1a", 0.4913, 0, 0.1374], ["Ti", "1b", 0.5491, 0.5, 0.515], ["Ni", "1a", 0.4008, 0, 0.7614], ["Ni", "1b", 0.1864, 0.5, 0.264], ["Ni", "1b", 0.6459, 0.5, 0.8792], ["Pd", "1a", 0.8924, 0, 0.3944], ["As", "1a", 0.2746, 0, 0.4574], ["As", "1a", 0.7636, 0, 0.7091], ["As", "1b", 0.2789, 0.5, 0.924], ["As", "1b", 0.7834, 0.5, 0.1934]], "relaxed_in": "r²SCAN", "starting_structure": "a calculated one from the Open Quantum Materials Database"}, "ground_state": {"method": "r²SCAN", "program": "dft", "energy_above_hull_meV_per_atom": 53, "band_gap_eV": 0.0, "magnetic_order": "none"}, "notes_on_the_results": {"notes": ["The valence and conduction bands overlap, by at least 0.52 eV."]}, "run_times": {"this_property": ["HSE06 single point with band energies (11 atoms, 105 k-points, bands at 13 k-points): 71 s on 16 vCPUs (Intel Xeon)."]}}